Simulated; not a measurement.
{"formula": "NdSb2", "space_group": "Cmce", "property": "orbital make-up of the electronic states", "method": {"name": "r²SCAN+rVV10, with Löwdin's projections of the states", "program": "our DFT code", "known_error": "In our tests on 61 crystals, our DFT code and VASP agreed within 0.05 eV on a centre and 1 point on a share nine times in ten, but another choice of orbitals often changes a share by 10 to 60% of itself, and typically moves a centre by 0.1 eV, or by 0.3 for an early metal's d and 0.7 for a metal's p."}, "notes": ["Our DFT code projects the states on free atoms' orbitals, made orthogonal by Löwdin's method, and our own script averages over energy, so counts and shares are approximate.", "A shell's centre is the mean energy of the middle 80% of its filled states, over all its element's atoms, and its marks are the means around their 10% and 90% points. Its count includes its share of the bonds, so a formally empty shell has one too.", "Energies are from the Fermi level, and states are counted down to −17 eV. A shell may have gaps between its marks, so its centre is a mean and needn't be a level. Weight in a distant band can pull a mark far out, and the centre too.", "Densities of states are of both spins, and are converged to about 5%, except beside narrow peaks and in dips. Those at the Fermi level are averaged over about 0.1 eV, so beside a steep edge they take in its tail.", "The rest of the states lies in shells that aren't named, such as most elements' outer s, or in no orbital, as between the atoms. Most metals' empty p shells aren't projected on, so their neighbours' counts and shares take in part of that weight.", "The d shell of Nd is wide enough to take in part of the neighbours' states, so its weight in the filled states and at the Fermi level can be too high.", "These states are calculated without spin–orbit coupling, which would split Sb 5p.", "The remaining notes are on the crystal's structure and ground state.", "Nd is calculated as trivalent, with its 4f electrons held in the core, so their moment and levels are left out. Its PAW file is pslibrary's, regenerated with an added f projector that was set by agreement with VASP.", "The ground state's values with spin–orbit coupling are our DFT code's without it, plus the changes that VASP finds in r²SCAN, since our DFT code can't add it with our PAW files that hold 4f electrons in the core."], "structure": {"cell": {"a": 6.242, "b": 6.102, "c": 18.434}, "sites": [["Nd", "8f", 0, 0.1391, 0.1108], ["Sb", "8e", 0.25, 0.3736, 0.25], ["Sb", "8f", 0, 0.1344, 0.4379]], "relaxed_in": "r²SCAN+rVV10", "starting_structure": "a calculated one from the Materials Project"}, "values": {"filled_shells": {"Nd 5d": {"electrons_per_atom": 2.2, "centre_eV": -2.27, "lower_mark_eV": null, "upper_mark_eV": -0.6}, "Sb 5s": {"electrons_per_atom": 1.6, "centre_eV": -9.04, "lower_mark_eV": -10.9, "upper_mark_eV": -5.6}, "Sb 5p": {"electrons_per_atom": 3.4, "centre_eV": -2.38, "lower_mark_eV": -5.5, "upper_mark_eV": -0.7}}, "states_at_the_fermi_level_per_eV_per_atom": 0.25, "mean_states_per_eV_per_atom_in_ranges_from_the_fermi_level": {"−1.5 to 0 eV": 0.67, "−0.3 to 0 eV": 0.27, "0 to 0.3 eV": 0.22, "0 to 1.5 eV": 0.29}, "shares_at_the_fermi_level_percent": {"Sb 5p": 71, "Nd 5d": 21, "Sb 5s": 5, "the rest": 3}, "states_at_the_fermi_level_per_eV_per_atom_of_its_element": {"Nd 5d": 0.16, "Sb 5s": 0.02, "Sb 5p": 0.27}}, "ground_state": {"method": "r²SCAN+rVV10", "program": "our DFT code", "energy_above_hull_meV_per_atom": 2, "magnetic_order_without_4f_moments": "none"}, "notes_on_the_results": {"notes": ["Part of Nd 5d lies far down, among the s bands, which pull its lower mark down to −7.8 eV, so that isn't given as a value.", "Within 1.5 eV of the Fermi level the density of states, per eV and atom and averaged over about 0.1 eV, is highest (1.11) at −0.90 eV. Within 1.5 eV of the Fermi level it is lowest (0.18) at +0.45 eV.", "The remaining notes are on the crystal's structure and ground state.", "An estimate puts this formula's other structure higher. It rests on a stored DFT result in VASP's r²SCAN+rVV10, shifted by a fit to the scale of our DFT code's r²SCAN+rVV10. Only the shift depends on a structure that a learned potential relaxed."]}, "run_times": {"this_property": ["Our DFT code, r²SCAN+rVV10 single point with density of states (12 atoms, 192 k-points, 900-point k-mesh for the density of states): 69 s on 16 vCPUs (AMD EPYC)."]}}